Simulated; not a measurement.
{"material": "amorphous Sb₄₅Ag₅Se₅₀", "nominal_atomic_percent": {"Ag": 5.0, "Sb": 45.0, "Se": 50.0}, "how_its_cells_were_made": "The learned potential PET-MAD-S 1.6 cooled 6 melts of about 100 atoms (starting temperature 1000 to 1200 K) at 8.2 to 9.3 K/ps, under 1 GPa and with its pressure corrected to DFT's, to 45% of their starting temperature, and then to 300 K in a few ps. VASP, in r²SCAN+rVV10 without spin, then relaxed each glass's atoms and volume at 0 K. The melts were cooled under a load, which was chosen to bring six trial glasses near their measured densities. So fast a quench leaves more disorder than a real glass has, and the composition may really crystallise or unmix.", "cells": 6, "density": {"method": "The volume that VASP's r²SCAN+rVV10 gave after the learned potential's quench.", "known_error": "It was about 4% under the measured density in 32 chalcogenide glasses and films.", "g_per_cm3": 5.5}, "thermal_conductivity": {"method": "Calculated by the harmonic theory of Allen and Feldman, in r²SCAN+rVV10 without spin, by our plane-wave PAW DFT code. That relaxed each cell's atoms again at its volume, to 0.003 eV/Å, and found its force constants by perturbation theory, at 420 eV and Γ. They were interpolated to 4×4×4 wavevectors, with the long-ranged forces of the Born charges. A mode's diffusivity sums its couplings to the others by the heat flux, and we gave that sum's delta function a Gaussian's standard deviation of 0.32 to 0.33 meV, which is four spacings of the lower half of the modes. The modes have Bose–Einstein statistics, and the structure is frozen at every temperature. Anharmonicity, the long free paths of sound waves, any electrons' heat and a film's interfaces are left out.", "known_error": "It usually reads low, and it failed its check on changes. For about 35 chalcogenide glasses and films at room temperature, it gave a median of about 0.75 of the measured value, and 0.6 to 1.15 for eight in ten. Most bulk selenides read about 0.7, as did Ge₂Sb₂Te₅, the best-measured film, while one laboratory's films and two Te-rich glasses mostly read high. It followed the changes among bulk Ge–Ga–Se glasses, but among like tellurides it did worse than assuming none. Other temperatures are unchecked, and many such glasses soften or crystallise below 600 K.", "numerical_tests": "In tests on about ten chalcogenide cells, another k-point moved the value at 300 K by up to 4%, and the recommended 500 eV by about 1% at most. Leaving out the Born charges' forces lowered it by 2 to 6%. VASP's force constants, with our own sum, gave 7% more in one cell. Twice the atoms moved GeSe₂'s by −1 ± 3%.", "cautions": ["Some of these results are doubtful; see the notes after them."], "at_300_k_w_per_m_k": 0.169, "its_standard_error_over_the_cells": 0.001, "by_cell_at_300_k_w_per_m_k": {"1": 0.171, "2": 0.171, "3": 0.171, "4": 0.162, "5": 0.168, "6": 0.171}, "thermal_diffusivity_at_300_k_mm2_per_s": 0.127, "by_temperature_w_per_m_k": {"100 K": 0.153, "150 K": 0.162, "200 K": 0.166, "250 K": 0.168, "300 K": 0.169, "400 K": 0.17, "500 K": 0.171, "600 K": 0.171}, "notes_on_the_results": {"cautions": ["In cell 3, some interpolated modes away from Γ are imaginary, and are left out."]}}, "minimum_thermal_conductivity": {"method": "Cahill and Pohl's formula, for comparison, with the speeds of sound from Voigt's averages of VASP's r²SCAN+rVV10 elastic constants. For those a learned potential proposed how the ions follow a strain.", "known_error": "It reads high. For about 35 chalcogenides, the value at 300 K was a median 1.3 times the measured one, and 1.1 to 2.1 for eight in ten. Such cells' Young's moduli average about 14% under the measured ones, so the speeds are probably a little low.", "longitudinal_and_transverse_speeds_km_per_s": [2.35, 1.22], "at_300_k_w_per_m_k": 0.27, "at_high_temperature_w_per_m_k": 0.28}, "thermodynamics": {"method": "Our harmonic sums over the same r²SCAN+rVV10 modes of our DFT code, at constant volume.", "known_error": "They weren't checked against measurements. They leave out anharmonicity, expansion, the glass transition and the configurational entropy.", "heat_capacity_j_per_g_k": {"100 K": 0.196, "150 K": 0.222, "200 K": 0.234, "250 K": 0.239, "300 K": 0.242, "400 K": 0.246, "500 K": 0.247, "600 K": 0.248}, "vibrational_entropy_at_300_k_j_per_k_and_mole_of_atoms": 46.0, "zero_point_energy_mev_per_atom": 20.9}, "vibrations": {"method": "Our sums over the same harmonic r²SCAN+rVV10 modes and Allen–Feldman diffusivities of our DFT code, with the cells pooled. A participation ratio is 1 where all atoms share a mode's energy equally.", "known_error": "They weren't checked against measurements. In four cells of various glasses, VASP's wavenumbers agreed within about 5 cm⁻¹ (root mean square). So small a cell describes the lowest band poorly, and overstates a localised mode's participation ratio.", "columns": ["per cent of the modes", "their mean diffusivity in mm²/s", "per cent of the conductivity at 300 K", "their mean participation ratio at Γ", "per cent of the infrared intensity at Γ, by the Born charges of every cell"], "by_wavenumber_per_cm": {"0 to 20": [2.8, 0.458, 10.5, 0.35, 0.5], "20 to 40": [11.1, 0.27, 24.3, 0.47, 3.2], "40 to 60": [14.0, 0.199, 22.5, 0.48, 4.4], "60 to 80": [12.9, 0.151, 15.8, 0.46, 6.5], "80 to 100": [10.5, 0.106, 8.9, 0.38, 9.4], "100 to 120": [6.5, 0.064, 3.3, 0.24, 8.8], "120 to 140": [4.8, 0.039, 1.5, 0.13, 8.7], "140 to 160": [7.1, 0.043, 2.4, 0.16, 11.9], "160 to 180": [8.4, 0.05, 3.2, 0.2, 19.5], "180 to 200": [9.1, 0.059, 4.1, 0.23, 15.9], "200 to 220": [10.0, 0.042, 3.1, 0.2, 8.9], "220 to 240": [2.8, 0.021, 0.4, 0.1, 2.4], "240 to 260": [0.1, 0.0, 0.0, 0.02, 0.0]}}, "dielectric_response": {"method": "Perturbation theory in r²SCAN+rVV10 by our DFT code, on one shifted k-point, with the ions' part from the harmonic modes at Γ. One soft mode can dominate that part in a cell, so these are medians over every cell.", "known_error": "These weren't checked against measurements, and defect levels in a quenched cell's gap can inflate them. In 99 chalcogenide cells the electronic constant was a median 6% above that of a method in VASP, and the static one 9%. In every cell, the program warned that the k-points may be too few for this response.", "electronic_dielectric_constant": 13.6, "static_dielectric_constant": 32.5, "mean_born_charges_e": {"Ag": 1.04, "Sb": 2.35, "Se": -2.22}}, "run_times": ["r²SCAN+rVV10 relaxation, perturbation theory with a field and Allen–Feldman sums in our DFT code, 6 runs (100 atoms): 3,759 to 4,278 s each on 16 vCPUs (AMD EPYC)."]}